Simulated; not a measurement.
{"material": "Ta(110) on MgO(001) (rock salt structure)", "family": "metal films on oxides and halides", "design": {"metal": "Ta(110)", "substrate": "MgO(001)"}, "interface": "Ta(110) on MgO(001) (rock salt structure)", "metal_structure": "bcc", "model": "A clean film on a clean face, at 0 K. It is strained to a common cell with at least six of its atoms to a layer, and never to a smaller one or a multiple of that, even where the two lattices match, so it usually meets the face at many different sites. The work of adhesion is the work to part them, or twice the metal's surface energy if that is less. The contact angle follows from it by the Young–Dupré equation.", "method": "r²SCAN+rVV10 with PAW at 450 eV, in the DFT code. The learned potential PET-MAD searched for the face's reconstruction and the film's placing, and DFT relaxed the lowest that it found, with the ceramic's lower half held and the film's outer layers rigid. There is no dipole correction. Each material's crystal and surface energy, and an insulator's band edges, were calculated once beforehand, and aren't among this design's timed runs.", "check_against_measurements": {"summary": "The work of adhesion was compared with published wetting, mostly read at second hand (Harding 1970, Ogino 1973, Li 1992, Gladkikh 2015, and others). Nearly all is of liquid drops, whose works were divided by 0.78, the median ratio of the liquids' measured tensions to the calculated surface energies. On 46 pairs, changes were 0.73 J/m² off, against 0.84 for predicting none, but changes of substrate alone were no better than predicting none, and Fe, Co and Ni on silica came out about 1 J/m² too low. So the least change is supported only for a change of metal. A single contact angle, fitted to all pairs, does better, at 0.60. Pairs that reacted in the laboratory were left out, though some are allowed here, such as Ti on MgO. The angle was not scored, and the height and the barrier are unchecked. Three pairs that were found later, on Y₂O₃ and BaTiO₃, were missed by 0.4 to 0.6 J/m², and leave those figures nearly as they are. Only 16 of the listed crystals were compared, so the rest are unchecked, as are films of Sb, Bi and compounds.", "properties": {"work of adhesion": {"bar": "missed, with an error in a change of 0.73 J/m² where at most 0.45 was allowed, and 73% of signs right where 80% were needed", "least_change_taken_as_resolved": "0.8 J/m²"}}, "failed": {"a work of adhesion's change between two substrates": "an error in a change of 0.68 J/m², against a bar of 0.45 and 0.60 for predicting no change"}}, "work_of_adhesion_J_per_m2": 0.92, "work_to_part_J_per_m2": 0.92, "work_to_part_before_sides_relax_J_per_m2": 1.65, "work_to_part_by_PET_MAD_J_per_m2": 0.59, "contact_angle_degrees": 133, "metal_surface_energy_J_per_m2": 2.86, "ceramic_surface_energy_mean_of_both_faces_J_per_m2": 1.26, "first_layer_above_highest_ceramic_atom_angstrom": 2.54, "first_layer_to_nearest_ceramic_atom": {"Ta–O": {"least_angstrom": 2.19, "mean_angstrom": 2.99}, "Ta–Mg": {"least_angstrom": 3.06, "mean_angstrom": 3.1}}, "in_the_top_angstrom_of_a_cell_of_the_bare_face": "1 O and 1 Mg", "area_angstrom2": 70.4, "film_principal_strains": [0.0395, -0.02], "angle_as_laid_between_film_shortest_in_plane_bond_and_face_shortest_repeat_degrees": 26.6, "k_mesh": [3, 3, 1], "electron_barrier_with_HSE06_edges_eV": 2.74, "ceramic_HSE06_gap_on_its_mesh_eV": 6.61, "barrier_range_over_the_middle_atoms_eV": 0.42, "barrier_definition": "The bulk's HSE06 conduction edge, lined up on the electrostatic potential at the slab's middle atoms, less the slab's r²SCAN+rVV10 Fermi level. The range is the span of those atoms' line-ups. That span is between single sites of a thin, relaxed slab, and isn't the mean's error. In 173 test designs the innermost atoms alone moved the mean by at most about 0.25 eV.", "bulk_HSE06_and_r2SCAN_edges_seconds_on_16_CPUs": 3, "structure_relaxed_by_PET_MAD": {"cell_angstrom": [[5.933, 5.933, 0.0], [-5.933, 5.933, 0.0], [0.0, 0.0, 27.183]], "elements": ["O", "O", "O", "O", "O", "O", "O", "O", "Mg", "Mg", "Mg", "Mg", "Mg", "Mg", "Mg", "Mg", "O", "O", "O", "O", "O", "O", "O", "O", "Mg", "Mg", "Mg", "Mg", "Mg", "Mg", "Mg", "Mg", "O", "O", "O", "O", "O", "O", "O", "O", "Mg", "Mg", "Mg", "Mg", "Mg", "Mg", "Mg", "Mg", "O", "O", "O", "O", "O", "O", "O", "O", "Mg", "Mg", "Mg", "Mg", "Mg", "Mg", "Mg", "Mg", "Ta", "Ta", "Ta", "Ta", "Ta", "Ta", "Ta", "Ta", "Ta", "Ta", "Ta", "Ta", "Ta", "Ta", "Ta", "Ta", "Ta", "Ta", "Ta", "Ta", "Ta", "Ta", "Ta", "Ta", "Ta", "Ta", "Ta", "Ta", "Ta", "Ta", "Ta", "Ta", "Ta", "Ta", "Ta", "Ta"], "positions_angstrom": [[-1.483, 4.45, 5.5], [-1.483, 7.416, 5.5], [1.483, 1.483, 5.5], [1.483, 4.45, 5.5], [1.483, 7.416, 5.5], [-4.45, 4.45, 5.5], [4.45, 4.45, 5.5], [-1.483, 1.483, 5.5], [-2.966, 2.966, 5.54], [-2.966, 5.933, 5.54], [0.0, -0.0, 5.54], [-0.0, 2.966, 5.54], [0.0, 5.933, 5.54], [-0.0, 8.899, 5.54], [2.966, 2.966, 5.54], [2.966, 5.933, 5.54], [-2.966, 2.966, 7.622], [-2.966, 5.933, 7.622], [0.0, 0.0, 7.622], [0.0, 2.966, 7.622], [-0.0, 5.933, 7.622], [-0.0, 8.899, 7.622], [2.966, 2.966, 7.622], [2.966, 5.933, 7.622], [-1.483, 4.45, 7.622], [-1.483, 7.416, 7.622], [1.483, 1.483, 7.622], [1.483, 4.45, 7.622], [1.483, 7.416, 7.622], [-4.45, 4.45, 7.622], [4.45, 4.45, 7.622], [-1.483, 1.483, 7.622], [-1.452, 4.436, 9.732], [-1.478, 7.461, 9.782], [1.493, 1.524, 9.757], [1.482, 4.405, 9.783], [1.456, 7.431, 9.733], [-4.458, 4.441, 9.708], [4.444, 4.409, 9.759], [-1.471, 1.491, 9.708], [-2.964, 2.966, 9.724], [-2.959, 5.932, 9.722], [0.0, -0.0, 9.722], [-0.006, 2.955, 9.693], [0.002, 5.933, 9.741], [0.009, 8.91, 9.69], [2.969, 2.967, 9.711], [2.961, 5.933, 9.725], [-2.96, 2.967, 11.758], [-2.954, 5.927, 11.734], [0.004, 0.001, 11.72], [-0.062, 2.862, 12.136], [0.003, 5.933, 11.781], [0.082, 9.007, 12.145], [2.979, 2.966, 12.13], [2.961, 5.939, 11.739], [-1.473, 4.46, 11.89], [-1.498, 7.356, 11.937], [1.46, 1.418, 11.902], [1.499, 4.503, 11.94], [1.478, 7.405, 11.892], [-4.369, 4.495, 11.849], [4.479, 4.515, 11.906], [-1.555, 1.44, 11.852], [1.081, 16.842, 14.941], [-0.176, 14.401, 14.359], [4.42, 17.448, 14.842], [-1.036, 18.744, 14.938], [-2.382, 16.112, 14.852], [2.426, 19.475, 14.844], [2.988, 14.829, 14.328], [-4.369, 18.141, 14.84], [0.214, 21.188, 14.354], [2.698, 17.135, 17.02], [1.348, 14.514, 16.942], [0.021, 11.864, 17.013], [0.696, 19.12, 17.011], [-0.653, 16.471, 17.012], [-1.926, 13.859, 16.981], [-1.307, 21.072, 16.941], [-2.655, 18.456, 17.018], [-3.966, 15.797, 16.978], [1.008, 16.81, 19.353], [-0.31, 14.174, 19.353], [4.304, 17.47, 19.353], [-0.97, 18.788, 19.353], [-2.288, 16.151, 19.353], [2.326, 19.447, 19.353], [2.986, 14.833, 19.353], [-4.266, 18.129, 19.353], [0.349, 21.425, 19.353], [2.656, 17.14, 21.683], [1.338, 14.503, 21.683], [0.019, 11.866, 21.683], [0.678, 19.118, 21.683], [-0.64, 16.481, 21.683], [-1.958, 13.844, 21.683], [-1.299, 21.095, 21.683], [-2.618, 18.458, 21.683], [-3.936, 15.822, 21.683]]}, "structure_relaxed_by_DFT": {"cell_angstrom": [[5.933, 5.933, 0.0], [-5.933, 5.933, 0.0], [0.0, 0.0, 27.183]], "elements": ["O", "O", "O", "O", "O", "O", "O", "O", "Mg", "Mg", "Mg", "Mg", "Mg", "Mg", "Mg", "Mg", "O", "O", "O", "O", "O", "O", "O", "O", "Mg", "Mg", "Mg", "Mg", "Mg", "Mg", "Mg", "Mg", "O", "O", "O", "O", "O", "O", "O", "O", "Mg", "Mg", "Mg", "Mg", "Mg", "Mg", "Mg", "Mg", "O", "O", "O", "O", "O", "O", "O", "O", "Mg", "Mg", "Mg", "Mg", "Mg", "Mg", "Mg", "Mg", "Ta", "Ta", "Ta", "Ta", "Ta", "Ta", "Ta", "Ta", "Ta", "Ta", "Ta", "Ta", "Ta", "Ta", "Ta", "Ta", "Ta", "Ta", "Ta", "Ta", "Ta", "Ta", "Ta", "Ta", "Ta", "Ta", "Ta", "Ta", "Ta", "Ta", "Ta", "Ta", "Ta", "Ta", "Ta", "Ta"], "positions_angstrom": [[-1.483, 4.45, 5.5], [-1.483, 7.416, 5.5], [1.483, 1.483, 5.5], [1.483, 4.45, 5.5], [1.483, 7.416, 5.5], [-4.45, 4.45, 5.5], [4.45, 4.45, 5.5], [-1.483, 1.483, 5.5], [-2.966, 2.966, 5.54], [-2.966, 5.933, 5.54], [0.0, -0.0, 5.54], [0.0, 2.966, 5.54], [0.0, 5.933, 5.54], [0.0, 8.899, 5.54], [2.966, 2.966, 5.54], [2.966, 5.933, 5.54], [-2.966, 2.966, 7.622], [-2.966, 5.933, 7.622], [0.0, 0.0, 7.622], [0.0, 2.966, 7.622], [0.0, 5.933, 7.622], [0.0, 8.899, 7.622], [2.966, 2.966, 7.622], [2.966, 5.933, 7.622], [-1.483, 4.45, 7.622], [-1.483, 7.416, 7.622], [1.483, 1.483, 7.622], [1.483, 4.45, 7.622], [1.483, 7.416, 7.622], [-4.45, 4.45, 7.622], [4.45, 4.45, 7.622], [-1.483, 1.483, 7.622], [-1.458, 4.435, 9.721], [-1.48, 7.458, 9.764], [1.49, 1.52, 9.747], [1.482, 4.408, 9.764], [1.458, 7.43, 9.721], [-4.462, 4.44, 9.708], [4.445, 4.412, 9.747], [-1.47, 1.493, 9.708], [-2.966, 2.966, 9.717], [-2.961, 5.93, 9.712], [0.0, 0.0, 9.716], [-0.007, 2.957, 9.697], [0.001, 5.933, 9.726], [0.008, 8.908, 9.696], [2.967, 2.966, 9.711], [2.962, 5.936, 9.713], [-2.965, 2.966, 11.761], [-2.961, 5.93, 11.728], [0.0, -0.0, 11.733], [-0.038, 2.898, 12.086], [0.0, 5.933, 11.763], [0.048, 8.969, 12.09], [2.972, 2.966, 12.069], [2.961, 5.935, 11.728], [-1.484, 4.474, 11.844], [-1.482, 7.361, 11.89], [1.476, 1.417, 11.848], [1.484, 4.502, 11.891], [1.487, 7.39, 11.844], [-4.381, 4.486, 11.835], [4.459, 4.516, 11.848], [-1.548, 1.448, 11.838], [1.143, 16.911, 14.888], [-0.114, 14.471, 14.293], [4.481, 17.477, 14.75], [-1.102, 18.679, 14.883], [-2.419, 16.086, 14.796], [2.448, 19.508, 14.792], [2.98, 14.83, 14.259], [-4.444, 18.126, 14.752], [0.136, 21.124, 14.289], [2.719, 17.145, 16.981], [1.356, 14.537, 16.875], [0.017, 11.866, 16.98], [0.694, 19.122, 16.961], [-0.661, 16.476, 16.962], [-1.916, 13.869, 16.94], [-1.322, 21.06, 16.874], [-2.683, 18.453, 16.978], [-3.983, 15.794, 16.94], [1.006, 16.81, 19.251], [-0.312, 14.174, 19.251], [4.302, 17.47, 19.251], [-0.971, 18.788, 19.251], [-2.29, 16.151, 19.251], [2.325, 19.447, 19.251], [2.984, 14.833, 19.251], [-4.267, 18.129, 19.251], [0.347, 21.425, 19.251], [2.654, 17.14, 21.581], [1.336, 14.503, 21.581], [0.018, 11.866, 21.581], [0.677, 19.118, 21.581], [-0.642, 16.481, 21.581], [-1.96, 13.844, 21.581], [-1.301, 21.095, 21.581], [-2.619, 18.458, 21.581], [-3.938, 15.822, 21.581]]}, "notes_on_the_results": {"warnings": ["The ceramic's highest atom, from which the height is taken, is one O that stands 0.24 Å higher than the top of the bare face. It needn't have risen alone."]}, "run_times": ["search of a film's placings with PET-MAD (100 atoms): 53 s on 16 vCPUs (AMD EPYC).", "r²SCAN+rVV10 relaxation of a slab, 5 runs (36 to 100 atoms): 20 to 131 s each on 16 vCPUs (AMD EPYC).", "r²SCAN+rVV10 levels of a slab (100 atoms): 37 s on 16 vCPUs (AMD EPYC)."]}